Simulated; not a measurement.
{"formula": "Mg2HgZnSe4", "space_group": "I-42m", "property": "Bader charges", "method": {"name": "r²SCAN+rVV10, with Bader's analysis of the density", "program": "our DFT code", "known_error": "In our tests on over 100 crystals, our DFT code's and VASP's mean charges of an element differed by 0.01 e in the median, and by about 0.3 e at most, in perchlorates, where our DFT code's match a calculation with all the electrons."}, "notes": ["A Bader charge is not an oxidation state: in a salt it's usually smaller, and in an alloy it also counts how the atoms share the space.", "Our own script averages the atoms' charges, and gives any maximum of the density on a bond between two like atoms of a non-metal or metalloid to those atoms.", "The values leave out spin–orbit coupling.", "The remaining notes are on the crystal's structure and ground state.", "The gap in r²SCAN+rVV10 is typically 20 to 30% too narrow, by our tests.", "With spin–orbit coupling a gap in r²SCAN+rVV10 is usually too narrow, so it needn't be nearer the real one than the gap without."], "structure": {"cell": {"a": 5.935, "c": 11.688}, "sites": [["Mg", "4d", 0, 0.5, 0.25], ["Hg", "2a", 0, 0, 0], ["Zn", "2b", 0, 0, 0.5], ["Se", "8i", 0.2338, 0.2338, 0.3746]], "relaxed_in": "r²SCAN+rVV10", "starting_structure": "a calculated one from the Alexandria database"}, "values": {"mean_charges_e": {"Mg": 1.65, "Hg": 0.44, "Zn": 0.84, "Se": -1.14}, "mean_basin_volumes_Å3": {"Mg": 6.8, "Hg": 26.8, "Zn": 14.7, "Se": 37.7}}, "ground_state": {"method": "r²SCAN+rVV10", "program": "our DFT code", "energy_above_hull_meV_per_atom": 29, "magnetic_order": "none"}, "run_times": {"this_property": ["Our DFT code, r²SCAN+rVV10 single point with Bader charges (8 atoms, 200 k-points): 17 s on 4 vCPUs (AMD EPYC)."]}}